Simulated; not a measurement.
{"formula": "Zr4NiZn", "space_group": "I422", "property": "plasma frequency and Fermi velocity", "method": {"name": "r²SCAN", "program": "The DFT code and BoltzTraP2 26.3.1", "known_error": "In our tests on 28 metals, its plasma frequencies missed the measured ones by 13% in the median and were mostly too high, most of all in the magnets Fe and FeSn, at 1.7 and 2.6 times the measured."}, "notes": ["BoltzTraP2 interpolated the bands from 1188 irreducible k-points. The sums over the Fermi surface are at 300 K, without spin–orbit coupling. The plasma frequency is Drude's, unscreened. All electrons are taken to have one mean free path λ, which isn't calculated. Correlations that make electrons heavier are left out."], "structure": {"cell": {"a": 6.709, "c": 5.097}, "sites": [["Zr", "8j", 0.3414, 0.8414, 0.25], ["Ni", "2a", 0, 0, 0], ["Zn", "2b", 0, 0, 0.5]], "relaxed_in": "r²SCAN", "starting_structure": "a calculated one from the Alexandria database"}, "values": {"plasma_frequency_eV": 3.32, "rms_fermi_velocity_1e5_m_per_s": 2.64, "resistivity_times_mean_free_path_1e-16_ohm_m2": 12.9, "lowest_plasma_frequency_eV": 3.1, "highest_plasma_frequency_eV": 3.71, "resistivity_times_mean_free_path_along_best_axis_1e-16_ohm_m2": 11.0, "resistivity_times_mean_free_path_along_worst_axis_1e-16_ohm_m2": 14.1}, "ground_state": {"method": "r²SCAN", "program": "dft", "energy_above_hull_meV_per_atom": 41, "magnetic_order": "none"}, "notes_on_the_results": {"notes": ["The plasma frequency is 3.10 eV in the ab plane and 3.71 along c, with a root mean square of 3.32. On their own k-mesh, these sums have 1.16 states per eV and atom at the Fermi level.", "The resistivity times λ is 14.1 × 10⁻¹⁶ Ω m² in the ab plane and 11.0 along c, with a harmonic mean of 12.9."]}, "run_times": {"this_property": ["r²SCAN single point with band energies, 2 runs (6 atoms, 360 k-points): 18 s (bands at 75 k-points) and 30 s (bands at 196 k-points) on 4 vCPUs (AMD EPYC).", "r²SCAN single point with band energies, 5 runs (6 atoms, 360 k-points): from 12 s (bands at 320 k-points) to 22 s (bands at 1,188 k-points) on 16 vCPUs (AMD EPYC), summing to 74 s.", "BoltzTraP2, band interpolation and Boltzmann transport, 4 runs (6 atoms, 7 bands): from 4 s (75 irreducible k-points) to 16 s (1,188 irreducible k-points) on 4 vCPUs (AMD EPYC), summing to 30 s.", "Together these used 25 vCPU-minutes."]}}